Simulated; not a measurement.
{"formula": "YF3", "space_group": "Pnma", "property": "relaxed structure and ground state", "method": {"name": "PBE+D3", "program": "dft", "in_general": "The crystal is relaxed with density functional theory in a plane-wave PAW code, using PBE+D3, with spin. That is PBE, a GGA functional, with the D3(BJ) correction for dispersion forces. DFT starts from a learned potential's guess (PET-MAD or PET-OMat) where that lies near the starting structure, and from the starting structure too where the guess goes far. A few collinear magnetic orders are tried wherever a moment survives, and the relaxation keeps the starting symmetry unless such an order lowers it. All this is at 0 K, for perfectly ordered crystals, without zero-point energy, spin–orbit coupling or a Hubbard U."}, "structure": {"cell": {"a": 6.292, "b": 6.906, "c": 4.532}, "sites": [["Y", "4c", 0.1328, 0.25, 0.0512], ["F", "4c", 0.4728, 0.25, 0.8954], ["F", "8d", 0.1642, 0.5632, 0.8656]], "relaxed_in": "PBE+D3", "starting_structure": "a measured one from the Crystallography Open Database", "before_relaxation": {"space_group": "Pnma", "cell": {"a": 6.353, "b": 6.85, "c": 4.393}, "sites": [["Y", "4c", 0.134, 0.25, 0.059], ["F", "4c", 0.472, 0.25, 0.899], ["F", "8d", 0.165, 0.56, 0.863]]}}, "values": {"volume_Å3_per_atom": 12.31, "density_g_per_cm3": 4.92, "formation_energy_eV_per_atom": -4.166, "band_gap_eV": 7.77, "least_direct_gap_eV": 7.77, "magnetic_order": "none"}, "measured": ["Measured at an unlisted temperature: a = 6.353 Å, b = 6.850 Å and c = 4.393 Å (Zalkin and Templeton, Journal of the American Chemical Society 75, 2453, 1953; COD 4124705). The relaxed volume is 3.0% larger. In the measured cell, the relaxed fractional coordinates put every atom within 0.04 Å of its measured place."], "notes_on_the_results": {"notes": ["Relaxed YF₃: space group Pnma, 16 atoms in the primitive cell, 12.31 Å³ per atom, 4.92 g/cm³", "Neighbours: Y has 9 F (8 at 2.25 to 2.33 and 1 at 2.70 Å). F1 has 3 Y (1 at 2.25, 1 at 2.26 and 1 at 2.70 Å, the nearest two 135° apart). F2 has 3 Y (1 at 2.30, 1 at 2.31 and 1 at 2.33 Å). The shortest Y–Y distance is 3.63 Å.", "Formation energy: −4.166 eV per atom, from hcp Y (space group P6_3/mmc) and F₂ molecules.", "Magnetism: no moments survive from a start with parallel spins.", "Band gap (PBE+D3): 7.77 eV, direct, at the zone-boundary point k = (0, 0, 0.5). The conduction bands are as low at Γ, to within 0.01 eV. Here k is in the reciprocal axes of the conventional cell."]}, "run_times": {"this_calculation": ["PBE+D3 single point, 2 runs (16 atoms): 12 s (200 k-points) and 14 s (48 k-points, spin-polarised) on 4 vCPUs (Intel Xeon).", "PBE+D3 relaxation (16 atoms, 48 k-points, 7 steps): 15 s on 4 vCPUs (Intel Xeon).", "PBE+D3 single point with band energies, 3 runs (16 atoms, 48 k-points): from 10 s (bands at 17 k-points) to 20 s (bands at 87 k-points) on 4 vCPUs (Intel Xeon), summing to 41 s.", "s-dftd3, D3 dispersion energies at several volumes (16 atoms): 1 s on 4 vCPUs (AMD EPYC).", "Together these used 5.5 vCPU-minutes."]}}